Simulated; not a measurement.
{"formula": "Co3Ni4Pt2", "space_group": "C2/m", "property": "magnetocrystalline anisotropy and orbital moments", "method": {"name": "r²SCAN with spin–orbit coupling, in the projected form, by second variation, summed by tetrahedra, without the spins' canting", "program": "dft", "known_error": "On 20 ferromagnetic metals in our tests, given their measured structures and orders, it had the measured easy direction for 16 and the anisotropy constant within a factor of two for 10, but another order can reverse its sign. r²SCAN has no unique form for spins that can tilt. On 60 random magnets with small cells, in the DFT code but with smearing, older PAW data and coarser k-meshes, the spin–orbit part in its multicollinear form, which we trust less, differed from the projected form's by a median of 21%, and had the other sign for 6."}, "notes": ["The anisotropy field is 2K/M, the magnetic hardness is √(K/μ₀M²), and the bound on the energy product is for a coercivity as large as that field.", "With so heavy an element, second variation can be a third off a self-consistent result.", "The anisotropy is for 0 K, and includes the dipolar energy. We haven't tested the orbital moments against measurements.", "An element's sites are numbered as they come in the structure.", "The remaining notes are on the crystal's structure and ground state.", "r²SCAN puts the magnetic metals Cr, Fe and Co too low in energy beside many of their compounds, so one that has been made can seem unstable, most of all where that element is among its competing phases.", "r²SCAN can give a metal moments that are too large, or that the real one lacks, and can choose the wrong order."], "structure": {"cell": {"a": 8.007, "b": 3.62, "c": 7.696, "beta": 107.45}, "sites": [["Co", "2a", 0, 0, 0], ["Co", "4i", 0.3396, 0, 0.4483], ["Ni", "4i", -0.0011, 0, 0.3379], ["Ni", "4i", 0.3315, 0, 0.1096], ["Pt", "4i", 0.3338, 0, 0.7755]], "relaxed_in": "r²SCAN", "starting_structure": "a calculated one from the Alexandria database"}, "values": {"anisotropy_constant_MJ_per_m3": 0.85, "anisotropy_energy_meV_per_magnetic_atom": 0.081, "easy_axis": "[−0.03 0 1]", "hard_axis": "[301]", "direction_is_clear_of_the_k_point_error": true, "anisotropy_field_T": 2.0, "magnetic_hardness_parameter": 0.99, "bound_on_the_energy_product_kJ_per_m3": 220, "spin_magnetisation_T": 1.05, "orbital_moments_μB": {"spins along [−0.03 0 1]": {"Co1": 0.066, "Co2": 0.085, "Ni1": 0.026, "Ni2": 0.041, "Pt": 0.11}, "spins along b": {"Co1": 0.091, "Co2": 0.082, "Ni1": 0.034, "Ni2": 0.027, "Pt": 0.114}}}, "ground_state": {"method": "r²SCAN", "program": "dft", "energy_above_hull_meV_per_atom": 34, "magnetic_order": "ferromagnetic"}, "notes_on_the_results": {"notes": ["Spin–orbit coupling is added to the collinear state by second variation. In r²SCAN the spin moments within atomic spheres are Co1 2.01, Co2 2.06, Ni1 0.84, Ni2 0.88, Pt 0.37 μB. The magnetic atoms are taken to be those of Co1, Co2, Ni1 and Ni2.", "The easiest direction is [−0.03 0 1]. Spins along b cost 0.081 meV per magnetic atom more, and along [301], the hardest, 0.206. The barrier between the first two is K = 0.85 MJ/m³, to within about 0.14 from the k-points and how they are summed.", "In meV per magnetic atom, the energy along b less that along [−0.03 0 1] is made of +0.111 from spin–orbit coupling in second variation with smearing, −0.027 from removing the smearing and −0.003 from the dipolar fields between the atoms (without a sample's shape). Half the change in each element's spin–orbit energy is Co −0.088, Ni +0.006, Pt +0.174. That splits what two elements cause together equally between them, and would add up to the first part if second order were exact.", "Orbital moments are means over a site's atoms, projected on orthogonalised (Löwdin) atomic orbitals, in second variation, and positive where parallel to the atom's spin.", "The dipolar part is summed over the spin density of the run without spin–orbit coupling. It leaves out each atom's field on itself, taking an atom to be all the points that lie nearest to it. With touching spheres as the atoms, it would be −0.002 meV per magnetic atom, in place of −0.003.", "In its projected form, r²SCAN sees the spin density only along the direction that is being tested, so a tilt of the spins away from that direction has no exchange field. Symmetry lets the spins cant when they lie along some of these directions. The projected form leaves out the energy of that canting, which can exceed the whole anisotropy, and reverse its sign.", "The finest k-mesh has 10,800 points. The directions' energies are summed on it by tetrahedra, which have no smearing but converge more slowly with the k-mesh. The density, the spin and orbital moments and the elements' shares have a Gaussian smearing of 0.1 eV. The PAW data and the cutoff, of 627 eV, are the defaults of the DFT code."]}, "run_times": {"this_property": ["r²SCAN single point (9 atoms, 400 k-points, spin-polarised): 2.0 min on 8 vCPUs (Intel Xeon).", "NumPy and SciPy, dipolar sum over the spin density: 4 s on 8 vCPUs (Intel Xeon).", "r²SCAN single point with force-theorem magnetic anisotropy, continued from the converged state, 2 runs (9 atoms, 400 k-points, spin-polarised): 12 min (3,200-point k-mesh for the non-self-consistent bands) and 22 min (10,800-point k-mesh for the non-self-consistent bands) on 8 vCPUs (Intel Xeon).", "Together these used 4.7 vCPU-hours."]}}